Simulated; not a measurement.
{"property": "formation energy and charge levels of a defect in a 2D semiconductor or insulator", "host": "monolayer WS₂ (2H) under 2% biaxial compression", "formula": "WS2", "defect": "an adatom of Na", "symbol": "Na_ad", "series": ["Adatoms on monolayer WS₂ under 2% biaxial compression, with what is put in changing", "Na_ad in monolayer WS₂, with the biaxial strain changing"], "method": "Plane-wave PAW DFT in our DFT code, on a free-standing monolayer that repeats only in its plane, with no symmetry and no vibrations. r²SCAN+rVV10 made 71 rough relaxations in a cell of 48 sites at one k-point, from different sites, remade bonds, random moves and net spins, and from the lowest neutral shapes among 120 relaxations in a learned potential. The search had no starts from the learned potential PET-MAD. In 3,051 other cases its starts gave a neutral form over 0.1 eV (4% of a typical gap) below the other first starts' in 1.0%, and such a form of another defect in 2.4%. That test covered only neutral states. r²SCAN+rVV10 relaxed the lowest few at each charge in the main cell of 108 sites at Γ, and HSE06, which has no dispersion here, relaxed the lowest few of those, and each charge's shape at the next. r²SCAN+rVV10 also tried HSE06's lowest. rev-vdW-DF2 relaxed only r²SCAN+rVV10's lowest, or failing that HSE06's. Each of these three functionals has its own lattice, which is strained and held. Forces were brought under 0.025 eV/Å. The charges from −2 to +2 were tried. The screened hybrid is a single point on HSE06's structure. It is r²SCAN with a share of exact exchange that follows the sheet's calculated screening, from 7% at short range to 100% at long range. Spin–orbit coupling is only in the values that name it, which are single points with any moment along the normal. Each listed charge's lowest state in the main cell was tested by our DFT code's search for lower electronic states. A charged cell is corrected to a lone defect by our own form of the dielectric-slab correction (after Komsa and others, Phys. Rev. X 4, 031044), with r²SCAN+rVV10's static polarisabilities and the far atoms' potentials.", "lab_check_and_known_error": "This kind missed its lab check for levels, sites and ionisation energies, and passed it for the type of doping. The levels were measured by tunnelling in Mo and W dichalcogenides on substrates, while these sheets are free, and are themselves uncertain by 0.1 to 0.35 eV. With spin–orbit shifts added, HSE06's one-electron levels missed 21 measured depths by 0.30 eV on average (14% of the gap, against a mark of 10%), mostly by being shallower, and ordered 87% of clearly different pairs rightly. Its charge transition levels missed 12 by 0.29 eV (15%), the screened hybrid's by 0.27 (14%), and both ordered only 55% rightly. HSE06 had the measured type of doping in 24 of 26 cases, and the site, shape or spin in 10 of 14, some of them measured on thicker crystals, and two hosts' ionisation energies missed by 3% on average. Before doubtful measurements were set aside those were 25 of 29, 10 of 15 and, for three hosts, 6%. No formation energy was checked against a measurement. In r²SCAN+rVV10, and mostly in Mo and W dichalcogenides, a cell about twice as large moved formation energies and levels by 0.02 eV on average (under 1% of the mean energy or gap), though a shallow carrier's can move by 0.2. In that functional VASP repeated 49 formation energies to 0.02 eV on average (0.7% of their mean size), and 99 levels to under 0.01 eV (0.3% of the gap). In 59 cases from across this kind, a search with three times the starts found an HSE06 state that was over 0.1 eV lower (4% of a typical gap) at 10 of 195 charges, by up to 0.85 eV, though at none in a Mo or W dichalcogenide.", "definitions": "A defect counts as named while its guests stay near their sites and no other atom leaves its own by most of a bond. Other defects of the same atoms, such as swaps, weren't searched in full. Charge transition levels are thermodynamic, between the lowest shapes and spins found at each charge, and include the weakly screened energy of charging a sheet in vacuum. Of the band gaps, only the screened hybrid's and G₀W₀'s have that energy too, so a level just beyond another method's edge (a negative depth) can be inside a free sheet's gap. The screened hybrid's depths can be a few tenths of an eV too large, as its gap is mostly wider than G₀W₀'s and lacks spin–orbit coupling. A substrate or a dielectric would narrow the gap, and make donors and acceptors shallower. A carrier spreads over the cell if its mean weight on the outer half of the atoms is over 60% of that on all. A charge that is only such a carrier isn't counted, and a method that doesn't hold a charge has no value for its levels. A defect that is positive at mid-gap acts as a donor, and one that is negative as an acceptor, while a neutral one may still be a deep trap. There two charges are given where a level lies within 0.1 eV, and a neutral defect's spread carrier counts as given up. The screening length is 2π times the in-plane polarisability. One-electron levels are Kohn–Sham eigenvalues above that method's valence band, aligned by the far atoms with no charge correction. They're among the ten bands on either side of the last filled one, less those that spread over the cell. Without spin or spin–orbit coupling each holds two electrons. HSE06's solid reservoirs have r²SCAN+rVV10's cells, which are scaled to its own minimum unless they hold layers, chains or molecules. In a limit that is rich in one of the host's elements, the monolayer sets the other's, and no further compound is considered. A method in which the monolayer is unstable against its elements has no such limits. Heights count from the bent sheet, and nearest atoms are in Å from the defect's middle, with z along the normal. Moments are Hirshfeld's. A small v is a vacancy.", "notes": ["At the charge +2, r²SCAN+rVV10 didn't hold a further hole at the defect.", "At the charge -2, r²SCAN+rVV10 didn't hold a further electron at the defect.", "In the screened hybrid the charge -1 is stable over less than 0.15 eV, which is within the method's error."], "host_values": {"lattice_constants_Å": {"HSE06": [3.096], "r²SCAN+rVV10": [3.107], "rev-vdW-DF2": [3.11]}, "bonds_in_HSE06_Å": {"W–S": [2.39]}, "band_gap_eV": {"HSE06": 2.55, "screened hybrid": 3.12, "r²SCAN+rVV10": 2.11, "rev-vdW-DF2": 1.87, "r²SCAN+rVV10 with spin–orbit coupling": 1.76}, "valence_band_from_the_vacuum_eV": {"HSE06": -6.03, "screened hybrid": -6.36, "r²SCAN+rVV10": -5.87, "rev-vdW-DF2": -5.84, "r²SCAN+rVV10 with spin–orbit coupling": -5.65}, "static_screening_length_in_r²SCAN+rVV10_Å": 36.9, "formation_energy_eV_per_formula_unit": {"HSE06": -2.7, "r²SCAN+rVV10": -2.5, "rev-vdW-DF2": -2.45}}, "formation_energy_when_neutral_eV": {"from bcc Na": {"HSE06": 0.36, "r²SCAN+rVV10": 0.07, "rev-vdW-DF2": 0.05}}, "energy_released_as_the_free_neutral_atom_joins_the_sheet_eV": {"HSE06": 0.69, "r²SCAN+rVV10": 1.06, "rev-vdW-DF2": 0.97}, "charge_with_the_Fermi_level_at_mid_gap": {"HSE06": "+1", "screened hybrid": "+1", "r²SCAN+rVV10": "+1", "rev-vdW-DF2": "+1"}, "charges_stable_within_the_gap": {"HSE06": [1, 0], "screened hybrid": [1, 0, -1]}, "charge_transition_levels": [{"transition": "(+1/0)", "caution": "Some of these results are doubtful; see the notes after them.", "from_the_vacuum_eV": {"HSE06": -4.11, "screened hybrid": -4.17, "r²SCAN+rVV10": -4.27, "rev-vdW-DF2": -4.51, "r²SCAN+rVV10 with spin–orbit coupling": -4.33}, "above_the_valence_band_eV": {"HSE06": 1.92, "screened hybrid": 2.19, "r²SCAN+rVV10": 1.6, "rev-vdW-DF2": 1.33, "r²SCAN+rVV10 with spin–orbit coupling": 1.32}, "below_the_conduction_band_eV": {"HSE06": 0.63, "screened hybrid": 0.93, "r²SCAN+rVV10": 0.51, "rev-vdW-DF2": 0.54, "r²SCAN+rVV10 with spin–orbit coupling": 0.44}, "notes_on_the_results": {"caution": ["In r²SCAN+rVV10 with spin–orbit coupling a carrier spreads over the cell, unlike in HSE06."]}}, {"transition": "(0/-1)", "caution": "Some of these results are doubtful; see the notes after them.", "from_the_vacuum_eV": {"HSE06": -3.24, "screened hybrid": -3.31, "rev-vdW-DF2": -3.67}, "above_the_valence_band_eV": {"HSE06": 2.79, "screened hybrid": 3.05, "rev-vdW-DF2": 2.17}, "below_the_conduction_band_eV": {"HSE06": -0.24, "screened hybrid": 0.07, "rev-vdW-DF2": -0.3}, "notes_on_the_results": {"caution": ["The defect overlaps its images, so this value depends on the cell's size."]}}], "agreement_of_the_methods": "HSE06, r²SCAN+rVV10 and rev-vdW-DF2 agree on the sign of the formation energy from the elements, and span 0.31 eV, or 86% of the largest. HSE06, screened hybrid, r²SCAN+rVV10 and rev-vdW-DF2 agree on its charge at mid-gap. From the vacuum, the 4 functionals' (+1/0) levels span 0.40 eV, or 16% of HSE06's gap. From the vacuum, the 3 functionals' (0/-1) levels span 0.43 eV, or 17% of HSE06's gap.", "states": [{"charge": 1, "method": "HSE06", "net_spin_μB": 0, "structure": "One Na lies 2.20 Å beyond the sheet's outer plane of atoms, in line with a site of W along the normal, with 3 S at 2.84 Å and 1 W at 3.77 Å.", "Bader_charges_e": ["Na +0.92"], "one_electron_levels_in_the_gap_eV": {"HSE06": ["2.38: empty, 48% on S, 44% on W, 8% on Na"], "r²SCAN+rVV10 with spin–orbit coupling": []}, "charge_correction_eV": 1.11, "nearest_atoms": ["Na 0.00 0.00 3.79", "S 1.56 -0.90 1.59", "S -1.56 -0.90 1.59", "S 0.00 1.80 1.59", "W 0.00 0.00 0.02"], "next_states_found": [{"higher_by_eV": {"HSE06": 0.03}, "net_spin_μB": 0, "structure": "One Na lies 2.23 Å beyond the sheet's outer plane of atoms, in a hollow, with 3 S at 2.86 Å."}]}, {"charge": 0, "method": "HSE06", "net_spin_μB": 1, "structure": "One Na lies 2.19 Å beyond the sheet's outer plane of atoms, in line with a site of W along the normal, with 3 S at 2.82 Å and 1 W at 3.77 Å.", "largest_moments_μB": ["Na 0.12", "W 0.10"], "Bader_charges_e": ["Na +0.83"], "one_electron_levels_in_the_gap_eV": {"HSE06": ["2.19: up, filled, 46% on S, 41% on W, 12% on Na"], "r²SCAN+rVV10 with spin–orbit coupling": []}, "nearest_atoms": ["Na 0.00 0.00 3.78", "S -1.55 -0.90 1.61", "S 0.00 1.79 1.61", "S 1.56 -0.90 1.61", "W 0.00 0.00 0.02"], "next_states_found": [{"higher_by_eV": {"HSE06": 0.01}, "net_spin_μB": 1, "structure": "One Na lies 2.23 Å beyond the sheet's outer plane of atoms, in a hollow, with 3 S at 2.84 Å."}]}, {"charge": -1, "method": "HSE06", "net_spin_μB": 0, "structure": "One Na lies 2.26 Å beyond the sheet's outer plane of atoms, in a hollow, with 3 S at 2.85 Å.", "Bader_charges_e": ["Na +0.67"], "one_electron_levels_in_the_gap_eV": {"HSE06": ["2.20: filled, 45% on S, 40% on W, 15% on Na"]}, "charge_correction_eV": 0.65, "nearest_atoms": ["Na 0.00 0.00 3.86", "S 1.53 0.88 1.63", "S -1.54 0.88 1.63", "S 0.00 -1.78 1.63", "W 0.00 1.77 0.03", "W 1.53 -0.89 0.03", "W -1.54 -0.89 0.03", "S 0.00 3.58 1.60", "S 3.10 -1.79 1.60", "S -3.10 -1.79 1.60"], "next_states_found": [{"higher_by_eV": {"HSE06": 0.02}, "net_spin_μB": 0, "structure": "One Na lies 2.22 Å beyond the sheet's outer plane of atoms, in line with a site of W along the normal, with 3 S at 2.78 and 2.84 (×2) Å and 1 W at 3.78 Å."}]}], "lowest_neutral_shapes_of_the_search": [{"method": "r²SCAN+rVV10, roughly, in the small cell", "above_the_lowest_eV": 0.0, "net_spin_μB": 1, "structure": "One Na lies 2.12 Å beyond the sheet's outer plane of atoms, in line with a site of W along the normal, with 3 S at 2.75 and 2.77 (×2) Å and 1 W at 3.70 Å."}, {"method": "r²SCAN+rVV10, roughly, in the small cell", "above_the_lowest_eV": 0.03, "net_spin_μB": 1, "structure": "One Na lies 2.15 Å beyond the sheet's outer plane of atoms, in a hollow, with 3 S at 2.78 Å."}], "run_times": ["r²SCAN+rVV10 single point in our DFT code (48 atoms): 15 s on 4 vCPUs (AMD EPYC).", "r²SCAN+rVV10 rough relaxations of the search, up to eight in turn, in our DFT code, 15 runs (49 atoms): 102 to 7,870 s each on 4 vCPUs (AMD EPYC 9755).", "relaxations with a learned potential, and not DFT (49 atoms): 6 s on one shared H100.", "r²SCAN+rVV10 single point in our DFT code, 4 runs (108 to 109 atoms): 39 to 114 s each on 16 vCPUs (AMD EPYC 9755, Intel Xeon).", "r²SCAN+rVV10 relaxation in our DFT code, 13 runs (109 atoms): 62 to 1,651 s each on 16 vCPUs (AMD EPYC 9755).", "HSE06 single point in our DFT code (108 atoms): 9 s on one H200.", "HSE06 relaxation in our DFT code, 6 runs (109 atoms): 11 to 15 s each on one H100.", "HSE06 search for a lower electronic state in our DFT code, 6 runs (109 atoms): 27 to 51 s each on one H100.", "r²SCAN+rVV10 search for a lower electronic state in our DFT code, 4 runs (109 atoms): 232 to 551 s each on 16 vCPUs (AMD EPYC 9755).", "screened hybrid single point in our DFT code (108 atoms): 482 s on 16 vCPUs (AMD EPYC).", "screened hybrid single point with a search for a lower electronic state in our DFT code, 3 runs (109 atoms): 28 to 85 s each on one H100.", "rev-vdW-DF2 single point in our DFT code (108 atoms): 51 s on 16 vCPUs (AMD EPYC 9755).", "rev-vdW-DF2 relaxation with a search for a lower electronic state in our DFT code, 3 runs (109 atoms): 81 to 227 s each on 16 vCPUs (AMD EPYC 9755).", "r²SCAN+rVV10 spin–orbit single point in our DFT code (108 atoms): 10 s on one H100.", "r²SCAN+rVV10 spin–orbit single point with a search for a lower electronic state in our DFT code, 2 runs (109 atoms): 15 to 28 s each on one H100."]}